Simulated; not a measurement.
{"pair": "Cd–Hg", "atomic_numbers": [48, 80], "series": ["Short-range repulsion between Cd and another atom", "Short-range repulsion between Hg and another atom"], "about": "The energy of two neutral atoms as they're pushed together, over that of the separate atoms in the same method. It sets how an ion scatters and slows in plasma etching, sputtering and implantation. Each value is that of the lowest electronic state found with the nuclei at rest. A real collision can be too fast to stay in that state, and can eject electrons, and in a solid the neighbours change the last few eV.", "method": "All-electron calculations in PySCF, spin-unrestricted, with scalar relativity (spin-free X2C), Gaussian nuclei, density fitting and no spin–orbit coupling. The basis is Dyall's uncontracted all-electron triple-zeta one, to which we added even-tempered diffuse functions, and d and f functions in its gaps. It has no counterpoise correction. Of the functionals, r²SCAN is the main one, and only ωB97M-V has a term for dispersion.", "search": "At each distance r²SCAN searched the spins and the numbers of filled σ, π, δ and φ orbitals, in the like double-zeta basis, with real orbitals and the symmetry C2v. It moved one electron at a time, tried the neighbouring distances' configurations and orbitals, and tried opposite spins on the two atoms. The other methods ranked up to twelve of its configurations within 2 eV of its lowest, in that basis. Its own lowest few and each of theirs were then run in the triple-zeta basis, where each method gives its lowest. They all start from r²SCAN's orbitals, so they can miss a state that it puts higher or lacks, as where Hartree–Fock would part the two spins further, or slide into another of the same symmetry. No solution's stability was tested, so one may be a saddle point, and too high. For each free atom, up to eight within 2 eV were run in every method. A d-block atom was also run from every high-spin filling of its s and d orbitals, and of their hybrids. Under about 100 eV, Hartree–Fock then made a like search of its own for the pair, and gives the lower of its two results. MP2 and CCSD(T) weren't run on that search's states.", "correlated_methods": "CCSD(T) is unrestricted MP2 in the triple-zeta basis, plus the difference between CCSD(T) and MP2 in the double-zeta one, without its highest empty orbitals. For the pair it's the lowest over the configurations that are lowest in r²SCAN, ωB97M-V or MP2. A run with an amplitude over 0.6 has broken down, and isn't counted, for the pair or for an atom. CCSD(T) also needs the same Hartree–Fock determinant in both bases. So under 100 eV it isn't given where a jump in the difference between their MP2 correlation energies suggests otherwise, as at about 0.2% of points. MP2 and CCSD(T) correlate the outer 24 of the 128 electrons, and are given only at distances where a gap still lies between those and the rest. In MP2 tests of four heavy pairs that freeze shallow shells, that raised the repulsion by up to 4% at 20 to 110 eV, and by up to 16% at a few eV.", "formulas": "ZBL, Kr–C and Molière aren't calculations of this pair. They're the general screened Coulomb formulas that simulators of sputtering and implantation use, with the last two on Firsov's screening length, as in SDTrimSP's manual (Mutzke et al., report IPP 2019-02).", "numerical_checks": "A sample of 89 pairs was searched again, about twice as widely. Atoms with open d shells are the hardest to search, and there is one such atom in 39 of those pairs, and two in 14. Of the sample's 1845 distances, the second search was over 0.05 eV lower at 5 (at worst by 0.08 eV, for Mg–La at 2.2 Å, or 4% of its energy of 2.11 eV), and the first at 4 (at worst by 0.12 eV, for Br–Zr at 2 Å, or 7.1% of its energy of -1.67 eV). At 24 test geometries of 12 pairs, a much finer grid, exact integrals on the same density, and dropping fewer nearly dependent functions each moved r²SCAN's repulsion by at most 0.004 eV, and at most 0.7%.", "lab_check": "This sort of pair hasn't been checked against measurements, which we have only for pairs of noble gases. Pairs of noble gases missed our check against 26 curves of 14 pairs, which were fitted to the scattering of fast beams between 1954 and 1974, and mostly come from one review (Leonas, Sov. Phys. Usp. 15, 266 (1973)). At the middles of those curves, from 0.4 to 78 eV, r²SCAN's closest approach is off by a mean 5.4% (the mark was 5%, the signed mean is +3.7% and the worst 13%), CCSD(T)'s by 5.4% and the ZBL formula's by 9.7%. In its changes between pairs, of a mean 0.61 Å, r²SCAN is off by 21% (the mark was a third), with the right sign in 219 of the 222 over 0.1 Å.", "free_atoms_in_r²SCAN": {"Cd": {"spin": 0, "highest_filled_level_eV": -5.84}, "Hg": {"spin": 0, "highest_filled_level_eV": -7.01}}, "energies_eV": [{"distance_Å": 0.4, "r²SCAN": 8444.6, "LDA": 8422.5, "PBE0": 8438.8, "ωB97M-V": 8443.5, "Hartree–Fock": 8453.8, "ZBL": 9223.0, "Kr–C": 8010.0, "Molière": 9714.6}, {"distance_Å": 0.45, "r²SCAN": 5892.0, "LDA": 5874.1, "PBE0": 5887.9, "ωB97M-V": 5891.8, "Hartree–Fock": 5900.9, "ZBL": 6495.3, "Kr–C": 5568.1, "Molière": 7015.4}, {"distance_Å": 0.5, "r²SCAN": 4248.8, "LDA": 4234.3, "PBE0": 4246.0, "ωB97M-V": 4249.3, "Hartree–Fock": 4257.0, "ZBL": 4679.6, "Kr–C": 3958.9, "Molière": 5142.3}, {"distance_Å": 0.6, "r²SCAN": 2371.0, "LDA": 2359.5, "PBE0": 2369.0, "ωB97M-V": 2371.5, "Hartree–Fock": 2379.3, "ZBL": 2560.5, "Kr–C": 2110.6, "Molière": 2852.5}, {"distance_Å": 0.7, "r²SCAN": 1370.9, "LDA": 1362.0, "PBE0": 1369.5, "ωB97M-V": 1371.7, "Hartree–Fock": 1377.7, "ZBL": 1477.2, "Kr–C": 1186.5, "Molière": 1630.5}, {"distance_Å": 0.8, "r²SCAN": 814.1, "LDA": 807.6, "PBE0": 813.3, "ωB97M-V": 815.0, "Hartree–Fock": 819.5, "ZBL": 886.6, "Kr–C": 692.5, "Molière": 951.9}, {"distance_Å": 0.9, "r²SCAN": 503.9, "LDA": 499.0, "PBE0": 503.5, "ωB97M-V": 504.6, "Hartree–Fock": 508.1, "MP2": 506.6, "CCSD(T)": 507.3, "ZBL": 549.3, "Kr–C": 415.2, "Molière": 564.6}, {"distance_Å": 1.0, "r²SCAN": 323.2, "LDA": 319.3, "PBE0": 323.1, "ωB97M-V": 323.9, "Hartree–Fock": 327.4, "MP2": 325.1, "CCSD(T)": 326.0, "ZBL": 349.5, "Kr–C": 253.8, "Molière": 339.1}, {"distance_Å": 1.1, "r²SCAN": 210.2, "LDA": 207.3, "PBE0": 210.4, "ωB97M-V": 211.2, "Hartree–Fock": 213.9, "MP2": 211.8, "CCSD(T)": 212.6, "ZBL": 227.7, "Kr–C": 157.5, "Molière": 205.7}, {"distance_Å": 1.2, "r²SCAN": 138.9, "LDA": 136.5, "PBE0": 139.2, "ωB97M-V": 139.9, "Hartree–Fock": 142.5, "MP2": 140.1, "CCSD(T)": 140.9, "ZBL": 151.6, "Kr–C": 98.77, "Molière": 125.9}, {"distance_Å": 1.3, "r²SCAN": 92.67, "LDA": 90.68, "PBE0": 93.06, "ωB97M-V": 93.64, "Hartree–Fock": 95.86, "MP2": 93.4, "CCSD(T)": 94.25, "ZBL": 102.8, "Kr–C": 62.5, "Molière": 77.53}, {"distance_Å": 1.4, "r²SCAN": 61.59, "LDA": 59.99, "PBE0": 61.91, "ωB97M-V": 62.4, "Hartree–Fock": 63.95, "MP2": 61.77, "CCSD(T)": 62.63, "ZBL": 70.98, "Kr–C": 39.83, "Molière": 48.05}, {"distance_Å": 1.5, "r²SCAN": 40.9, "LDA": 39.52, "PBE0": 41.23, "ωB97M-V": 41.62, "Hartree–Fock": 42.62, "MP2": 40.86, "CCSD(T)": 41.63, "ZBL": 49.78, "Kr–C": 25.53, "Molière": 29.93}, {"distance_Å": 1.6, "r²SCAN": 27.04, "LDA": 25.78, "PBE0": 27.32, "ωB97M-V": 27.6, "Hartree–Fock": 28.65, "MP2": 26.82, "CCSD(T)": 27.51, "ZBL": 35.4, "Kr–C": 16.44, "Molière": 18.72}, {"distance_Å": 1.8, "r²SCAN": 11.73, "LDA": 10.84, "PBE0": 12.03, "ωB97M-V": 12.23, "Hartree–Fock": 13.35, "MP2": 11.56, "CCSD(T)": 12.1, "ZBL": 18.56, "Kr–C": 6.902, "Molière": 7.412}, {"distance_Å": 2.0, "r²SCAN": 5.045, "LDA": 4.395, "PBE0": 5.326, "ωB97M-V": 5.467, "Hartree–Fock": 6.391, "MP2": 4.949, "CCSD(T)": 5.373, "ZBL": 10.11, "Kr–C": 2.935, "Molière": 2.971}, {"distance_Å": 2.2, "r²SCAN": 2.116, "LDA": 1.627, "PBE0": 2.356, "ωB97M-V": 2.458, "Hartree–Fock": 3.22, "MP2": 2.08, "CCSD(T)": 2.406, "ZBL": 5.664, "Kr–C": 1.261, "Molière": 1.203}, {"distance_Å": 2.4, "r²SCAN": 0.832, "LDA": 0.46, "PBE0": 1.026, "ωB97M-V": 1.1, "Hartree–Fock": 1.722, "MP2": 0.834, "CCSD(T)": 1.084, "ZBL": 3.243, "Kr–C": 0.546, "Molière": 0.491}, {"distance_Å": 2.6, "r²SCAN": 0.275, "LDA": -0.012, "PBE0": 0.426, "ωB97M-V": 0.478, "Hartree–Fock": 0.979, "MP2": 0.293, "CCSD(T)": 0.486, "ZBL": 1.886, "Kr–C": 0.238, "Molière": 0.202}, {"distance_Å": 2.8, "r²SCAN": 0.04, "LDA": -0.183, "PBE0": 0.155, "ωB97M-V": 0.187, "Hartree–Fock": 0.589, "MP2": 0.057, "CCSD(T)": 0.209, "ZBL": 1.11, "Kr–C": 0.105, "Molière": 0.083}, {"distance_Å": 3.0, "r²SCAN": -0.052, "LDA": -0.226, "PBE0": 0.033, "ωB97M-V": 0.051, "Hartree–Fock": 0.371, "MP2": -0.043, "CCSD(T)": 0.077, "ZBL": 0.659, "Kr–C": 0.046, "Molière": 0.035}], "closest_approach": {"about": "The turning point of a head-on collision with that energy in the centre-of-mass frame, by interpolating each method's energies.", "values": [{"energy_eV": 1, "distance_Å": {"r²SCAN": 2.362, "LDA": 2.285, "PBE0": 2.406, "ωB97M-V": 2.423, "Hartree–Fock": 2.592, "MP2": 2.362, "CCSD(T)": 2.42, "ZBL": 2.84, "Kr–C": 2.255, "Molière": 2.241}, "formulas'_errors_in_%_of_r²SCAN's_distance": {"ZBL": 20.2, "Kr–C": -4.5, "Molière": -5.1}, "of_the_methods_but_Hartree–Fock": {"spread_in_%_of_r²SCAN's_distance": 5.8, "against_ZBL": "all stop the atoms closer together"}}, {"energy_eV": 3, "distance_Å": {"r²SCAN": 2.121, "LDA": 2.08, "PBE0": 2.141, "ωB97M-V": 2.15, "Hartree–Fock": 2.222, "MP2": 2.116, "CCSD(T)": 2.145, "ZBL": 2.428, "Kr–C": 1.995, "Molière": 1.998}, "formulas'_errors_in_%_of_r²SCAN's_distance": {"ZBL": 14.5, "Kr–C": -5.9, "Molière": -5.8}, "of_the_methods_but_Hartree–Fock": {"spread_in_%_of_r²SCAN's_distance": 3.3, "against_ZBL": "all stop the atoms closer together"}}, {"energy_eV": 10, "distance_Å": {"r²SCAN": 1.838, "LDA": 1.818, "PBE0": 1.845, "ωB97M-V": 1.85, "Hartree–Fock": 1.877, "MP2": 1.834, "CCSD(T)": 1.847, "ZBL": 2.004, "Kr–C": 1.714, "Molière": 1.735}, "formulas'_errors_in_%_of_r²SCAN's_distance": {"ZBL": 9.0, "Kr–C": -6.7, "Molière": -5.6}, "of_the_methods_but_Hartree–Fock": {"spread_in_%_of_r²SCAN's_distance": 1.7, "against_ZBL": "all stop the atoms closer together"}}, {"energy_eV": 30, "distance_Å": {"r²SCAN": 1.575, "LDA": 1.565, "PBE0": 1.577, "ωB97M-V": 1.58, "Hartree–Fock": 1.588, "MP2": 1.574, "CCSD(T)": 1.579, "ZBL": 1.65, "Kr–C": 1.464, "Molière": 1.499}, "formulas'_errors_in_%_of_r²SCAN's_distance": {"ZBL": 4.8, "Kr–C": -7.1, "Molière": -4.8}, "of_the_methods_but_Hartree–Fock": {"spread_in_%_of_r²SCAN's_distance": 1.0, "against_ZBL": "all stop the atoms closer together"}}, {"energy_eV": 100, "distance_Å": {"r²SCAN": 1.281, "LDA": 1.276, "PBE0": 1.282, "ωB97M-V": 1.284, "Hartree–Fock": 1.289, "MP2": 1.283, "CCSD(T)": 1.285, "ZBL": 1.307, "Kr–C": 1.197, "Molière": 1.247}, "formulas'_errors_in_%_of_r²SCAN's_distance": {"ZBL": 2.0, "Kr–C": -6.5, "Molière": -2.6}, "of_the_methods_but_Hartree–Fock": {"spread_in_%_of_r²SCAN's_distance": 0.7, "against_ZBL": "all stop the atoms closer together"}}, {"energy_eV": 300, "distance_Å": {"r²SCAN": 1.017, "LDA": 1.014, "PBE0": 1.017, "ωB97M-V": 1.018, "Hartree–Fock": 1.02, "MP2": 1.019, "CCSD(T)": 1.019, "ZBL": 1.035, "Kr–C": 0.966, "Molière": 1.024}, "formulas'_errors_in_%_of_r²SCAN's_distance": {"ZBL": 1.8, "Kr–C": -5.1, "Molière": 0.7}, "of_the_methods_but_Hartree–Fock": {"spread_in_%_of_r²SCAN's_distance": 0.5, "against_ZBL": "all stop the atoms closer together"}}, {"energy_eV": 1000, "distance_Å": {"r²SCAN": 0.76, "LDA": 0.758, "PBE0": 0.759, "ωB97M-V": 0.76, "Hartree–Fock": 0.761, "ZBL": 0.776, "Kr–C": 0.731, "Molière": 0.791}, "formulas'_errors_in_%_of_r²SCAN's_distance": {"ZBL": 2.1, "Kr–C": -3.8, "Molière": 4.1}, "of_the_methods_but_Hartree–Fock": {"spread_in_%_of_r²SCAN's_distance": 0.2, "against_ZBL": "all stop the atoms closer together"}}, {"energy_eV": 3000, "distance_Å": {"r²SCAN": 0.558, "LDA": 0.558, "PBE0": 0.558, "ωB97M-V": 0.558, "Hartree–Fock": 0.559, "ZBL": 0.573, "Kr–C": 0.543, "Molière": 0.591}, "formulas'_errors_in_%_of_r²SCAN's_distance": {"ZBL": 2.6, "Kr–C": -2.8, "Molière": 5.9}, "of_the_methods_but_Hartree–Fock": {"spread_in_%_of_r²SCAN's_distance": 0.1, "against_ZBL": "all stop the atoms closer together"}}]}, "momentum_transfer_cross_section": {"about": "The classical scattering integral of 1 − cos θ over the impact area, at that energy in the centre-of-mass frame, by our own quadrature. A calculated curve counts only where it's positive, so the pair's attraction is left out. The nuclear stopping is the energy that the moving atom loses to one at rest, integrated over the impact area, and so is that area times half its loss in a head-on collision. It's for the elements' mean masses, and leaves out electronic stopping.", "values": [{"energy_eV": 100, "area_Å²": {"r²SCAN": 5.86, "LDA": 5.82, "PBE0": 5.87, "ωB97M-V": 5.88, "Hartree–Fock": 5.92, "MP2": 5.87, "CCSD(T)": 5.89, "ZBL": 6.16, "Kr–C": 5.07, "Molière": 5.44}, "formulas'_errors_in_%_of_r²SCAN's_area": {"ZBL": 5.0, "Kr–C": -13.4, "Molière": -7.2}, "nuclear_stopping": {"Cd on Hg": {"energy_in_the_laboratory_eV": 156, "eV_Å²": {"r²SCAN": 421.0, "ZBL": 442.0}}, "Hg on Cd": {"energy_in_the_laboratory_eV": 278, "eV_Å²": {"r²SCAN": 751.0, "ZBL": 789.0}}}}, {"energy_eV": 300, "area_Å²": {"r²SCAN": 3.81, "LDA": 3.79, "PBE0": 3.81, "ωB97M-V": 3.82, "Hartree–Fock": 3.83, "MP2": 3.82, "CCSD(T)": 3.83, "ZBL": 3.92, "Kr–C": 3.38, "Molière": 3.75}, "formulas'_errors_in_%_of_r²SCAN's_area": {"ZBL": 3.0, "Kr–C": -11.2, "Molière": -1.5}, "nuclear_stopping": {"Cd on Hg": {"energy_in_the_laboratory_eV": 468, "eV_Å²": {"r²SCAN": 821.0, "ZBL": 845.0}}, "Hg on Cd": {"energy_in_the_laboratory_eV": 835, "eV_Å²": {"r²SCAN": 1460.0, "ZBL": 1510.0}}}}, {"energy_eV": 1000, "area_Å²": {"r²SCAN": 2.18, "LDA": 2.17, "PBE0": 2.18, "ωB97M-V": 2.18, "Hartree–Fock": 2.19, "ZBL": 2.26, "Kr–C": 2.01, "Molière": 2.32}, "formulas'_errors_in_%_of_r²SCAN's_area": {"ZBL": 3.9, "Kr–C": -8.0, "Molière": 6.2}, "nuclear_stopping": {"Cd on Hg": {"energy_in_the_laboratory_eV": 1560, "eV_Å²": {"r²SCAN": 1570.0, "ZBL": 1630.0}}, "Hg on Cd": {"energy_in_the_laboratory_eV": 2784, "eV_Å²": {"r²SCAN": 2790.0, "ZBL": 2900.0}}}}, {"energy_eV": 3000, "area_Å²": {"r²SCAN": 1.23, "LDA": 1.22, "PBE0": 1.22, "ωB97M-V": 1.23, "Hartree–Fock": 1.23, "ZBL": 1.28, "Kr–C": 1.14, "Molière": 1.36}, "formulas'_errors_in_%_of_r²SCAN's_area": {"ZBL": 4.3, "Kr–C": -6.6, "Molière": 10.7}, "nuclear_stopping": {"Cd on Hg": {"energy_in_the_laboratory_eV": 4681, "eV_Å²": {"r²SCAN": 2640.0, "ZBL": 2750.0}}, "Hg on Cd": {"energy_in_the_laboratory_eV": 8353, "eV_Å²": {"r²SCAN": 4710.0, "ZBL": 4910.0}}}}]}, "electronic_states": {"about": "In r²SCAN. The screening is the energy as a share of the bare nuclei's repulsion. The spin is the excess of electrons with one spin over those with the other, or 2S. Where S² is well over S(S + 1), the determinant mixes several spin states, and its spin needn't be the true ground state's. Other methods' spins are given where their lowest configuration's differs. A dipole is positive if the second atom's end is. The next configuration's energy is over the lowest's, and is given only where one that was run lies within 1 eV. It has to differ in its numbers of σ, π, δ or φ electrons, or of doubly filled orbitals.", "values": [{"distance_Å": 0.4, "screening": 0.0611, "electrons": "44 σ, 52 π, 24 δ, 8 φ", "spin": 0, "S²": 0.0, "highest_filled_level_eV": -5.75, "dipole_D": 1.07, "starts_tried": 6}, {"distance_Å": 0.45, "screening": 0.048, "electrons": "44 σ, 52 π, 24 δ, 8 φ", "spin": 0, "S²": 0.19, "highest_filled_level_eV": -5.95, "dipole_D": -1.37, "spin_in_other_methods": {"Hartree–Fock": 2}, "next_configuration_eV": 0.87, "starts_tried": 13}, {"distance_Å": 0.5, "screening": 0.0384, "electrons": "45 σ, 52 π, 24 δ, 7 φ", "spin": 2, "S²": 2.01, "highest_filled_level_eV": -5.67, "dipole_D": -1.04, "starts_tried": 19}, {"distance_Å": 0.6, "screening": 0.0257, "electrons": "46 σ, 52 π, 24 δ, 6 φ", "spin": 2, "S²": 2.01, "highest_filled_level_eV": -1.7, "dipole_D": 1.62, "next_configuration_eV": 0.81, "starts_tried": 25}, {"distance_Å": 0.7, "screening": 0.0174, "electrons": "46 σ, 54 π, 24 δ, 4 φ", "spin": 2, "S²": 2.01, "highest_filled_level_eV": -3.42, "dipole_D": 0.17, "next_configuration_eV": 0.94, "starts_tried": 17}, {"distance_Å": 0.8, "screening": 0.0118, "electrons": "46 σ, 54 π, 24 δ, 4 φ", "spin": 2, "S²": 2.01, "highest_filled_level_eV": -4.55, "dipole_D": 0.03, "starts_tried": 11}, {"distance_Å": 0.9, "screening": 0.0082, "electrons": "46 σ, 54 π, 24 δ, 4 φ", "spin": 2, "S²": 2.01, "highest_filled_level_eV": -6.67, "dipole_D": 0.7, "starts_tried": 11}, {"distance_Å": 1.0, "screening": 0.00584, "electrons": "46 σ, 54 π, 24 δ, 4 φ", "spin": 2, "S²": 2.01, "highest_filled_level_eV": -6.34, "dipole_D": 1.57, "next_configuration_eV": 0.35, "starts_tried": 11}, {"distance_Å": 1.1, "screening": 0.00418, "electrons": "46 σ, 54 π, 24 δ, 4 φ", "spin": 2, "S²": 2.02, "highest_filled_level_eV": -6.05, "dipole_D": 0.96, "starts_tried": 12}, {"distance_Å": 1.2, "screening": 0.00301, "electrons": "46 σ, 54 π, 24 δ, 4 φ", "spin": 2, "S²": 2.01, "highest_filled_level_eV": -5.58, "dipole_D": 0.86, "starts_tried": 15}, {"distance_Å": 1.3, "screening": 0.00218, "electrons": "46 σ, 54 π, 24 δ, 4 φ", "spin": 2, "S²": 2.02, "highest_filled_level_eV": -4.68, "dipole_D": 0.1, "next_configuration_eV": 0.47, "starts_tried": 16}, {"distance_Å": 1.4, "screening": 0.00156, "electrons": "47 σ, 53 π, 24 δ, 4 φ", "spin": 2, "S²": 2.01, "highest_filled_level_eV": -4.22, "dipole_D": -0.09, "next_configuration_eV": 0.56, "starts_tried": 15}, {"distance_Å": 1.5, "screening": 0.00111, "electrons": "47 σ, 53 π, 24 δ, 4 φ", "spin": 2, "S²": 2.01, "highest_filled_level_eV": -3.9, "dipole_D": -0.11, "spin_in_other_methods": {"LDA": 0, "MP2": 0, "CCSD(T)": 0}, "next_configuration_eV": 0.15, "starts_tried": 12}, {"distance_Å": 1.6, "screening": 0.000782, "electrons": "48 σ, 52 π, 24 δ, 4 φ", "spin": 0, "S²": 0.0, "highest_filled_level_eV": -4.05, "dipole_D": 0.45, "spin_in_other_methods": {"Hartree–Fock": 2}, "next_configuration_eV": 0.31, "starts_tried": 11}, {"distance_Å": 1.8, "screening": 0.000382, "electrons": "48 σ, 52 π, 24 δ, 4 φ", "spin": 0, "S²": 0.0, "highest_filled_level_eV": -4.34, "dipole_D": 0.5, "next_configuration_eV": 0.93, "starts_tried": 8}, {"distance_Å": 2.0, "screening": 0.000182, "electrons": "48 σ, 52 π, 24 δ, 4 φ", "spin": 0, "S²": 0.0, "highest_filled_level_eV": -4.55, "dipole_D": 0.46, "starts_tried": 8}, {"distance_Å": 2.2, "screening": 8.42e-05, "electrons": "48 σ, 52 π, 24 δ, 4 φ", "spin": 0, "S²": 0.0, "highest_filled_level_eV": -4.73, "dipole_D": 0.39, "starts_tried": 8}, {"distance_Å": 2.4, "screening": 3.61e-05, "electrons": "48 σ, 52 π, 24 δ, 4 φ", "spin": 0, "S²": 0.0, "highest_filled_level_eV": -4.9, "dipole_D": 0.32, "starts_tried": 8}, {"distance_Å": 2.6, "screening": 1.29e-05, "electrons": "48 σ, 52 π, 24 δ, 4 φ", "spin": 0, "S²": 0.0, "highest_filled_level_eV": -5.07, "dipole_D": 0.24, "starts_tried": 8}, {"distance_Å": 2.8, "screening": 2.03e-06, "electrons": "48 σ, 52 π, 24 δ, 4 φ", "spin": 0, "S²": 0.0, "highest_filled_level_eV": -5.22, "dipole_D": 0.18, "starts_tried": 8}, {"distance_Å": 3.0, "screening": -2.8e-06, "electrons": "48 σ, 52 π, 24 δ, 4 φ", "spin": 0, "S²": 0.0, "highest_filled_level_eV": -5.36, "dipole_D": 0.12, "starts_tried": 8}]}, "convergence_with_the_basis": [{"distance_Å": 0.6, "r²SCAN_eV": {"double_zeta": 2401.0, "triple_zeta": 2371.0, "quadruple_zeta": 2359.4}, "triple_over_quadruple_in_%": 0.5}, {"distance_Å": 1.0, "r²SCAN_eV": {"double_zeta": 329.6, "triple_zeta": 323.2, "quadruple_zeta": 321.1}, "triple_over_quadruple_in_%": 0.6}, {"distance_Å": 1.6, "r²SCAN_eV": {"double_zeta": 27.43, "triple_zeta": 27.04, "quadruple_zeta": 26.95}, "triple_over_quadruple_in_%": 0.3}, {"distance_Å": 2.2, "r²SCAN_eV": {"double_zeta": 2.19, "triple_zeta": 2.116, "quadruple_zeta": 2.107}, "triple_over_quadruple_in_%": 0.4}], "against_VASP": {"about": "How close VASP's PAW files can come. These are other runs than those above: r²SCAN without spin and with Fermi smearing of 0.3 eV, for the pair and its atoms, so that both codes treat spin and occupations alike. The values are free energies. VASP had its PBE-made files, a cubic box of 11 Å and the stated cutoff. Its error is against PySCF with all electrons, and includes those of its frozen cores, its overlapping spheres, its cutoff and its box, and that of PySCF's basis. The box's reached 3.5% in tests with Cs, at 3 eV. VASP's error is given as a percentage only where the all-electron repulsion is over 3 eV. A null is a run that didn't converge or finish, as VASP's may not where its spheres overlap far.", "values": [{"distance_Å": 1.1, "all_electrons_eV": 210.5, "VASP_eV": {"Cd and Hg at 400 eV": 169.4, "Cd_sv_GW and Hg_sv_GW at 900 eV": 229.4}, "error_in_%": {"Cd and Hg at 400 eV": -19.5, "Cd_sv_GW and Hg_sv_GW at 900 eV": 9.0}}, {"distance_Å": 1.2, "all_electrons_eV": 139.1, "VASP_eV": {"Cd and Hg at 400 eV": 115.9, "Cd_sv_GW and Hg_sv_GW at 900 eV": 148.1}, "error_in_%": {"Cd and Hg at 400 eV": -16.7, "Cd_sv_GW and Hg_sv_GW at 900 eV": 6.5}}, {"distance_Å": 1.3, "all_electrons_eV": 92.61, "VASP_eV": {"Cd and Hg at 400 eV": 79.88, "Cd_sv_GW and Hg_sv_GW at 900 eV": 96.49}, "error_in_%": {"Cd and Hg at 400 eV": -13.8, "Cd_sv_GW and Hg_sv_GW at 900 eV": 4.2}}, {"distance_Å": 1.4, "all_electrons_eV": 61.4, "VASP_eV": {"Cd and Hg at 400 eV": 55.36, "Cd_sv_GW and Hg_sv_GW at 900 eV": 63.03}, "error_in_%": {"Cd and Hg at 400 eV": -9.8, "Cd_sv_GW and Hg_sv_GW at 900 eV": 2.7}}, {"distance_Å": 1.5, "all_electrons_eV": 40.58, "VASP_eV": {"Cd and Hg at 400 eV": 38.37, "Cd_sv_GW and Hg_sv_GW at 900 eV": 41.23}, "error_in_%": {"Cd and Hg at 400 eV": -5.4, "Cd_sv_GW and Hg_sv_GW at 900 eV": 1.6}}, {"distance_Å": 1.6, "all_electrons_eV": 26.79, "VASP_eV": {"Cd and Hg at 400 eV": 26.45, "Cd_sv_GW and Hg_sv_GW at 900 eV": 27.07}, "error_in_%": {"Cd and Hg at 400 eV": -1.2, "Cd_sv_GW and Hg_sv_GW at 900 eV": 1.0}}, {"distance_Å": 1.8, "all_electrons_eV": 11.64, "VASP_eV": {"Cd and Hg at 400 eV": 12.21, "Cd_sv_GW and Hg_sv_GW at 900 eV": 11.73}, "error_in_%": {"Cd and Hg at 400 eV": 4.9, "Cd_sv_GW and Hg_sv_GW at 900 eV": 0.8}}, {"distance_Å": 2.0, "all_electrons_eV": 5.002, "VASP_eV": {"Cd and Hg at 400 eV": 5.382, "Cd_sv_GW and Hg_sv_GW at 900 eV": 5.042}, "error_in_%": {"Cd and Hg at 400 eV": 7.6, "Cd_sv_GW and Hg_sv_GW at 900 eV": 0.8}}, {"distance_Å": 2.2, "all_electrons_eV": 2.093, "VASP_eV": {"Cd and Hg at 400 eV": 2.265, "Cd_sv_GW and Hg_sv_GW at 900 eV": 2.117}}, {"distance_Å": 2.4, "all_electrons_eV": 0.82, "VASP_eV": {"Cd and Hg at 400 eV": 0.897, "Cd_sv_GW and Hg_sv_GW at 900 eV": 0.84}}]}, "run_times": ["a free atom's levels in PySCF, in r²SCAN and then Hartree–Fock, to choose its frozen core, 2 runs (1 atoms): 3 to 8 s each on 16 vCPUs (AMD EPYC).", "all-electron runs of a free atom in PySCF: a search of its configurations in r²SCAN, and then LDA, PBE0, ωB97M-V, Hartree–Fock, MP2 and CCSD(T), 2 runs (1 atoms): 19 to 48 s each on 16 vCPUs (Intel Xeon).", "all-electron runs of the pair at each distance in PySCF: a search of its configurations in r²SCAN, and then LDA, PBE0, ωB97M-V, Hartree–Fock, MP2 and CCSD(T) (2 atoms): 3,589 s on 32 vCPUs (AMD EPYC).", "a search of the pair's configurations, in all-electron Hartree–Fock in PySCF (2 atoms): 2,105 s on 32 vCPUs (AMD EPYC).", "all-electron r²SCAN single points without spin in PySCF, of the pair and its atoms (2 atoms): 239 s on 16 vCPUs (AMD EPYC)."]}